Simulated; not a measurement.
{"material": "ZrO2 with La on 3.12% of the cation sites, Ga on 3.12% of the cation sites and compensating vacancies on 1.56% of the O sites, stress-free", "series": ["ZrO2 with 1 La on cation sites, 1 X on cation sites and 1 anion vacancy, in a cell of 32 formula units, stress-free: the element X changes", "Fluorite oxides with 1 La on cation sites, 1 Ga on cation sites and 1 anion vacancy, in a cell of 32 formula units, stress-free: the host changes", "ZrO2 with 1 X on cation sites, 1 Ga on cation sites and 1 anion vacancy, in a cell of 32 formula units, stress-free: the element X changes", "ZrO2 with n La on cation sites, n Ga on cation sites and n anion vacancies, in a cell of 32 formula units, stress-free: the number n changes"], "method": "Plane-wave PAW DFT in our DFT code, with static nuclei, in a neutral periodic cell of 32 formula units, Zr30LaGaO63. Structures were searched with the learned potential PET-MAD, which also proposed the steps, and relaxed on r²SCAN+rVV10's forces at the k-point (¼, ¼, ¼). Values in r²SCAN, PBEsol and LDA are each relaxed again in that functional, on its own lattice, and HSE06's are single points on the r²SCAN+rVV10 structures. Energies, gaps and charges are taken on four k-points that include Γ, after a search for lower electronic states, which also tries spin in the main method, and in the others if the gap is narrow. A gap is between the last filled and the first empty level there, a defect's included. The smooth cutoff is centred at 570 eV, or 510 eV in HSE06. The cell's edges are free and its angles held, but for the monoclinic phase's own. The polar phase's long axis is a, its polar and spacer layers alternate along b, and its polar axis is c. Space groups are those of the pure oxides. Each phase was tested for a plateau by relaxing its atoms further, towards 0.001 eV/Å, and then its cell if they moved, and any fall of over 0.5 meV per formula unit was kept. The cations are in one fixed quasi-random arrangement. Coordinations are Hoppe's effective ones, with their weighted bond lengths. PET-MAD tried each compensating vacancy or guest anion on each site in turn, separately in each stress-free phase. The search for the tetragonal phase leans against forms in which Hf and Zr lose their eighth bond, and of two searches for a sevenfold phase, one that keeps it whole is preferred to one that half collapses. Two cells' levels are lined up by the mean electrostatic potential at their O atoms. There is no vibrational, surface or interface energy.", "known_errors": ["The checks against measurements give mean differences, for r²SCAN+rVV10 unless another method is named. Our marks were set beforehand. A value's is in brackets, and changes between compositions or stresses have to be within 50% of their size, with 80% going the right way.", "The polar phase's lattice constants, against measured ones of HfO2 with Ce, Y or Zr and of ZrO2: 0.6% off on 16 values (mark 1%). This met our marks.", "The HSE06 gap, against a film of Hf0.5Zr0.5O2: 6% too high on 1 value (mark 10%). This met our marks.", "The tetragonal phase's energy over the monoclinic's at 0 K, against the heats of that change in hot HfO2 and ZrO2: 28% too high on 2 values (mark 30%); the change is 98% off. This missed our marks.", "Whether the dopants with which one lab found a high remanent polarisation (Y, La, Sr, Ba, Nd, Sm and Er) favour polar over monoclinic HfO2, at 6.25%, more than those with a low one (Al, Ga, In, Mg, Co and Ni): 42 of 42 pairs go the right way. This met our marks. The order within either group wasn't tested.", "Which way HfO2's phases move with more Y, Sr, Ba, Mg or Ce, against experiment: 5 of 6 go the right way. This met our marks. The wrong one is Mg's.", "Other dopants weren't checked, nor the effects of vacancies or strain.", "VASP's r²SCAN+rVV10 differs by 6% on 23 energies (of 36 meV per formula unit on average).", "In undoped crystals, on 33 energies (of 47 meV per formula unit on average), the differences from the RPA are 6% for r²SCAN+rVV10, 33% for r²SCAN, 13% for PBEsol, 35% for LDA and 50% for HSE06.", "A doped cell's stress-free phases are searched twice, the second time harder. So a lower form may remain.", "Another quasi-random arrangement of the dopants changed 84 energies between phases by 24% on average, and 28 meV per formula unit at most."], "energy_over_the_polar_phase_meV_per_formula_unit": {"monoclinic (P2₁/c)": {"r²SCAN+rVV10": -16.3, "r²SCAN": -33.3, "PBEsol": -34.2, "LDA": -19.9, "HSE06": -47.2, "methods_agree_on_the_sign": "yes"}, "antipolar orthorhombic (Pbca)": {"r²SCAN+rVV10": -16.7, "r²SCAN": -12.9, "PBEsol": -14.2, "LDA": -16.7, "HSE06": -10.9, "methods_agree_on_the_sign": "yes"}, "tetragonal (P4₂/nmc)": {"r²SCAN+rVV10": -10.9, "r²SCAN": -9.1, "PBEsol": -12.1, "LDA": -27.5, "HSE06": -11.1, "methods_agree_on_the_sign": "yes"}}, "lowest_of_these": {"r²SCAN+rVV10": "antipolar or monoclinic (within 2 meV)", "r²SCAN": "monoclinic", "PBEsol": "monoclinic", "LDA": "tetragonal", "HSE06": "monoclinic"}, "r²SCAN+rVV10_over_the_polar_phase_in_two_other_quasi_random_arrangements_searched_once_meV_per_formula_unit": [{"monoclinic": 1.4, "antipolar": -10.9, "tetragonal": -4.5}, {"monoclinic": -22.1, "antipolar": -7.2, "tetragonal": -15.0}], "changes": {"from": "ZrO2, stress-free", "the monoclinic (P2₁/c) phase's energy over the polar phase's, in meV per formula unit": {"r²SCAN+rVV10": 17.9, "r²SCAN": 17.1, "PBEsol": 18.5, "LDA": 19.6, "HSE06": 15.5, "methods_agree_on_the_sign": "yes"}, "the antipolar orthorhombic (Pbca) phase's energy over the polar phase's, in meV per formula unit": {"r²SCAN+rVV10": -2.9, "r²SCAN": -2.9, "PBEsol": -3.0, "LDA": -3.5, "HSE06": -3.5, "methods_agree_on_the_sign": "yes"}, "the tetragonal (P4₂/nmc) phase's energy over the polar phase's, in meV per formula unit": {"r²SCAN+rVV10": -37.7, "r²SCAN": -39.5, "PBEsol": -38.1, "LDA": -37.6, "HSE06": -42.8, "methods_agree_on_the_sign": "yes"}, "the polar phase's gap, in eV": {"r²SCAN+rVV10": -0.47, "r²SCAN": -0.46, "PBEsol": -0.42, "LDA": -0.45, "HSE06": -0.51, "methods_agree_on_the_sign": "yes"}, "the polar phase's last filled and first empty levels, in eV": {"HSE06": [0.01, -0.5]}}, "phases": {"polar orthorhombic (Pca2₁)": {"search": "PET-MAD relaxed 107 starts, of which 107 kept this phase, and r²SCAN+rVV10 refined 15.", "r²SCAN+rVV10": {"a_b_c_A": [5.273, 5.052, 5.103], "volume_per_cation_site_A3": 33.98, "by_element": {"La": {"coordination": 6.4, "bond_A": 2.414, "bader_charge_e": 2.12}, "Zr": {"coordination": 6.7, "bond_A": 2.143, "bader_charge_e": 2.69}, "Ga": {"coordination": 4.8, "bond_A": 1.968, "bader_charge_e": 1.99}, "O": {"coordination": 3.3, "bond_A": 2.139, "bader_charge_e": -1.34}}, "mean_anion_shifts_from_fluorite_A": {"tetragonal_along_a": 0.344, "polar_along_c": 0.281, "antipolar_along_c": 0.306}, "rms_shift_from_the_pure_phase_A": 0.15}, "r²SCAN": {"a_b_c_A": [5.288, 5.066, 5.12]}, "PBEsol": {"a_b_c_A": [5.259, 5.044, 5.092]}, "LDA": {"a_b_c_A": [5.216, 5.007, 5.05]}, "gap_eV": {"r²SCAN+rVV10": 3.93, "r²SCAN": 3.94, "PBEsol": 3.45, "LDA": 3.45, "HSE06": 5.01}, "lowest_sites_found": [{"what": "anion vacancy", "bonded_sites": ["La", "Zr", "Zr"], "nearest_dopant_A": 2.0}]}, "monoclinic (P2₁/c)": {"search": "PET-MAD relaxed 91 starts, of which 91 kept this phase, and r²SCAN+rVV10 refined 17.", "r²SCAN+rVV10": {"a_b_c_A": [5.314, 5.137, 5.22], "angles_deg": [90.0, 90.0, 98.7], "volume_per_cation_site_A3": 35.21, "by_element": {"La": {"coordination": 5.9, "bond_A": 2.368, "bader_charge_e": 2.13}, "Zr": {"coordination": 6.6, "bond_A": 2.138, "bader_charge_e": 2.68}, "Ga": {"coordination": 5.7, "bond_A": 2.026, "bader_charge_e": 2.02}, "O": {"coordination": 3.4, "bond_A": 2.138, "bader_charge_e": -1.34}}}, "r²SCAN": {"a_b_c_A": [5.348, 5.16, 5.217], "angles_deg": [90.0, 90.0, 98.9]}, "PBEsol": {"a_b_c_A": [5.313, 5.136, 5.204], "angles_deg": [90.0, 90.0, 99.1]}, "LDA": {"a_b_c_A": [5.257, 5.092, 5.174], "angles_deg": [90.0, 90.0, 99.0]}, "gap_eV": {"r²SCAN+rVV10": 3.83, "r²SCAN": 3.88, "PBEsol": 3.38, "LDA": 3.33, "HSE06": 4.87}, "last_filled_and_first_empty_levels'_shifts_from_the_polar_phase_eV": {"HSE06": [0.04, -0.1]}, "lowest_sites_found": [{"what": "anion vacancy", "bonded_sites": ["La", "Zr", "Zr"], "nearest_dopant_A": 2.1}]}, "antipolar orthorhombic (Pbca)": {"search": "PET-MAD relaxed 91 starts, of which 91 kept this phase, and r²SCAN+rVV10 refined 8.", "r²SCAN+rVV10": {"a_b_c_A": [5.258, 5.036, 5.095], "volume_per_cation_site_A3": 33.73, "by_element": {"La": {"coordination": 6.5, "bond_A": 2.428, "bader_charge_e": 2.13}, "Zr": {"coordination": 6.7, "bond_A": 2.145, "bader_charge_e": 2.68}, "Ga": {"coordination": 5.6, "bond_A": 2.018, "bader_charge_e": 2.01}, "O": {"coordination": 3.4, "bond_A": 2.142, "bader_charge_e": -1.34}}}, "r²SCAN": {"a_b_c_A": [5.268, 5.049, 5.11]}, "PBEsol": {"a_b_c_A": [5.246, 5.026, 5.084]}, "LDA": {"a_b_c_A": [5.207, 4.99, 5.043]}, "gap_eV": {"r²SCAN+rVV10": 4.12, "r²SCAN": 4.15, "PBEsol": 3.65, "LDA": 3.65, "HSE06": 5.21}, "last_filled_and_first_empty_levels'_shifts_from_the_polar_phase_eV": {"HSE06": [-0.07, 0.13]}, "lowest_sites_found": [{"what": "anion vacancy", "bonded_sites": ["La", "Zr", "Zr"], "nearest_dopant_A": 2.0}]}, "tetragonal (P4₂/nmc)": {"search": "PET-MAD relaxed 91 starts, of which 91 kept this phase, and r²SCAN+rVV10 refined 18.", "r²SCAN+rVV10": {"a_b_c_A": [5.194, 5.098, 5.102], "volume_per_cation_site_A3": 33.78, "by_element": {"La": {"coordination": 7.7, "bond_A": 2.445, "bader_charge_e": 2.15}, "Zr": {"coordination": 6.6, "bond_A": 2.152, "bader_charge_e": 2.69}, "Ga": {"coordination": 4.0, "bond_A": 1.881, "bader_charge_e": 1.99}, "O": {"coordination": 3.3, "bond_A": 2.145, "bader_charge_e": -1.35}}, "rms_shift_from_the_pure_phase_A": 0.21, "share_of_Hf_and_Zr_with_eight_bonds_of_those_that_vacancies_allow": 0.84}, "r²SCAN": {"a_b_c_A": [5.23, 5.109, 5.115]}, "PBEsol": {"a_b_c_A": [5.174, 5.087, 5.09]}, "LDA": {"a_b_c_A": [5.078, 5.066, 5.058]}, "gap_eV": {"r²SCAN+rVV10": 4.44, "r²SCAN": 4.42, "PBEsol": 3.92, "LDA": 3.98, "HSE06": 5.57}, "last_filled_and_first_empty_levels'_shifts_from_the_polar_phase_eV": {"HSE06": [-0.05, 0.52]}, "lowest_sites_found": [{"what": "anion vacancy", "bonded_sites": ["Zr", "Zr", "Zr", "Zr"], "nearest_dopant_A": 4.3}]}, "non-polar orthorhombic (Pbcn)": {"search": "PET-MAD relaxed 155 starts, of which 16 kept this phase, and r²SCAN+rVV10 refined 4.", "not_found": "In r²SCAN+rVV10 it relaxed to a structure nearer to the tetragonal phase. It ended 0.25 Å rms from the pure tetragonal phase, with 2 atoms over 0.7 Å from its sites, and 14% of the way to the antipolar phase. That end lies at +3.2 meV per formula unit from the polar phase."}}, "r²SCAN+rVV10_structure_of_the_polar_phase": {"cell_A": [[10.545, 0.0, 0.0], [0.0, 10.103, 0.0], [0.0, 0.0, 10.207]], "fractional_positions": {"La": "0.0042 0.9882 0.0044", "Zr": "0.0181 0.0105 0.4970; 0.9897 0.2485 0.2482; 0.9871 0.2446 0.7513; 0.0206 0.5205 0.0041; 0.0172 0.5078 0.4928; 0.9855 0.7403 0.2547; 0.9895 0.7333 0.7271; 0.2353 0.0130 0.2545; 0.2368 0.0092 0.7516; 0.2624 0.2456 0.0005; 0.2682 0.2371 0.5037; 0.2341 0.5093 0.7457; 0.2690 0.7403 0.9988; 0.2699 0.7399 0.4923; 0.5158 0.0130 0.0004; 0.5187 0.0093 0.4977; 0.4829 0.2461 0.2503; 0.4849 0.2417 0.7503; 0.5082 0.5090 0.0000; 0.5163 0.5082 0.4982; 0.4800 0.7399 0.2474; 0.4836 0.7429 0.7466; 0.7364 0.0156 0.2453; 0.7367 0.0126 0.7456; 0.7663 0.2491 0.9997; 0.7682 0.2416 0.4991; 0.7337 0.5086 0.2515; 0.7341 0.5088 0.7518; 0.7472 0.7364 0.0088; 0.7630 0.7431 0.5021", "Ga": "0.2365 0.4860 0.2785", "O": "0.1350 0.1492 0.1290; 0.1208 0.1519 0.3781; 0.1342 0.1423 0.6253; 0.1225 0.1567 0.8731; 0.0754 0.4280 0.1865; 0.1870 0.4088 0.4422; 0.0659 0.4139 0.6784; 0.1855 0.4196 0.9332; 0.1059 0.6896 0.1023; 0.1249 0.6383 0.3626; 0.1331 0.6459 0.6133; 0.1163 0.6478 0.8624; 0.0634 0.9230 0.2266; 0.1916 0.9165 0.4477; 0.0602 0.9153 0.6995; 0.1964 0.9095 0.9289; 0.3852 0.1104 0.1250; 0.3708 0.1042 0.3771; 0.3870 0.1044 0.6262; 0.3675 0.1078 0.8762; 0.3175 0.3464 0.1887; 0.4371 0.3366 0.4362; 0.3166 0.3382 0.6854; 0.4343 0.3396 0.9322; 0.3835 0.6142 0.1178; 0.3669 0.5969 0.3664; 0.3829 0.6057 0.6197; 0.3663 0.6067 0.8692; 0.3177 0.8459 0.1810; 0.4372 0.8371 0.4291; 0.3169 0.8385 0.6801; 0.4441 0.8423 0.9281; 0.6332 0.1481 0.1236; 0.6200 0.1446 0.3727; 0.6341 0.1464 0.6224; 0.6154 0.1437 0.8742; 0.5682 0.4104 0.1798; 0.6851 0.4103 0.4314; 0.5679 0.4130 0.6842; 0.6852 0.4186 0.9326; 0.6270 0.6427 0.1295; 0.6158 0.6459 0.3765; 0.6342 0.6444 0.6273; 0.6124 0.6448 0.8767; 0.5760 0.9054 0.1730; 0.6887 0.9107 0.4245; 0.5706 0.9098 0.6759; 0.7066 0.9141 0.9284; 0.8777 0.1217 0.1292; 0.8716 0.1055 0.3743; 0.8860 0.1076 0.6230; 0.8607 0.1216 0.8691; 0.8223 0.3479 0.1807; 0.9349 0.3412 0.4283; 0.8151 0.3420 0.6790; 0.9310 0.3580 0.9263; 0.8721 0.6059 0.1255; 0.8664 0.6095 0.3748; 0.8812 0.5986 0.6221; 0.8720 0.6474 0.8777; 0.8336 0.8539 0.1587; 0.9405 0.8312 0.4491; 0.8186 0.8407 0.6832"}}, "run_times": ["one phase's search with PET-MAD, and its r²SCAN+rVV10 relaxations in our DFT code, 20 runs (95 atoms): 265 to 2,886 s each on 8 vCPUs (AMD EPYC, Intel Xeon).", "tighter r²SCAN+rVV10 relaxations of the phases in our DFT code, 12 runs (95 atoms): 57 to 224 s each on 8 vCPUs (AMD EPYC, Intel Xeon).", "r²SCAN+rVV10 single points in our DFT code, with a search for lower electronic states and Bader charges (95 atoms): 812 s on 16 vCPUs (AMD EPYC).", "the phases, bands and saddle relaxed again in r²SCAN, in our DFT code, with steps from PET-MAD (95 atoms): 1,801 s on 8 vCPUs (AMD EPYC).", "tighter r²SCAN relaxations of the phases in our DFT code (95 atoms): 415 s on 8 vCPUs (Intel Xeon).", "r²SCAN single points in our DFT code, with a search for lower electronic states (95 atoms): 336 s on 16 vCPUs (Intel Xeon).", "the phases, bands and saddle relaxed again in PBEsol, in our DFT code, with steps from PET-MAD (95 atoms): 1,231 s on 8 vCPUs (AMD EPYC).", "tighter PBEsol relaxations of the phases in our DFT code (95 atoms): 210 s on 8 vCPUs (AMD EPYC).", "PBEsol single points in our DFT code, with a search for lower electronic states (95 atoms): 77 s on 16 vCPUs (AMD EPYC).", "the phases, bands and saddle relaxed again in LDA, in our DFT code, with steps from PET-MAD (95 atoms): 1,709 s on 8 vCPUs (AMD EPYC).", "tighter LDA relaxations of the phases in our DFT code (95 atoms): 1,010 s on 8 vCPUs (Intel Xeon).", "LDA single points in our DFT code, with a search for lower electronic states (95 atoms): 584 s on 16 vCPUs (Intel Xeon).", "HSE06 single points in our DFT code, with a search for lower electronic states (95 atoms): 1,862 s on 16 vCPUs (Intel Xeon).", "r²SCAN+rVV10 single points in our DFT code, with a search for lower electronic states, 2 runs (95 atoms): 76 to 244 s each on 16 vCPUs (AMD EPYC, Intel Xeon).", "HSE06 single points in our DFT code, with a search for lower electronic states, 2 runs (95 atoms): 12 to 13 s each on one H100."]}